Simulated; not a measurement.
{"formula": "InBr", "space_group": "Cmcm", "property": "relaxed structure and ground state", "method": {"name": "RPBE", "program": "dft", "in_general": "The crystal is relaxed with density functional theory in a plane-wave PAW code, using RPBE, a GGA functional, with spin. DFT starts from a learned potential's guess (PET-MAD or PET-OMat) where that lies near the starting structure, and from the starting structure too where the guess goes far. A few collinear magnetic orders are tried wherever a moment survives, and the relaxation keeps the starting symmetry unless such an order lowers it. All this is at 0 K, for perfectly ordered crystals, without zero-point energy, spin–orbit coupling, a Hubbard U or long-range dispersion forces."}, "caution": "Some of these results are doubtful; see the notes after them.", "values": {"volume_Å3_per_atom": 50.86, "density_g_per_cm3": 3.18, "formation_energy_eV_per_atom": -0.725, "band_gap_eV": 2.57, "least_direct_gap_eV": 2.58, "magnetic_order": "none"}, "structure": {"cell": {"a": 4.859, "b": 17.141, "c": 4.885}, "sites": [["In", "4c", 0, 0.1525, 0.25], ["Br", "4c", 0, 0.3303, 0.25]], "relaxed_in": "RPBE", "starting_structure": "a measured one from the Crystallography Open Database", "before_relaxation": {"space_group": "Cmcm", "cell": {"a": 4.46, "b": 12.39, "c": 4.73}, "sites": [["In", "4c", 0, 0.114, 0.25], ["Br", "4c", 0, 0.34, 0.25]]}}, "measured": ["Measured at an unlisted temperature: a = 4.460 Å, b = 12.390 Å and c = 4.730 Å (Wyckoff, Crystal Structures, volume 1, 1963; COD 9008982). The relaxed volume is 55.7% larger. In the measured cell, the relaxed fractional coordinates put every atom within 0.48 Å of its measured place."], "notes_on_the_results": {"notes": ["Relaxed InBr: space group Cmcm, 4 atoms in the primitive cell, 50.86 Å³ per atom, 3.18 g/cm³", "Neighbours: In has 5 Br (1 at 3.05 and 4 at 3.46 Å). Br has 5 In (1 at 3.05 and 4 at 3.46 Å).", "The strongest bonds, judged by their lengths, form layers, and the shortest contact between those is In–In at 5.77 Å.", "DFT ends in this structure from a learned potential's guess, which lay near the starting structure.", "Formation energy: −0.725 eV per atom, from tetragonal In (space group I4/mmm) and solid Br₂ (space group Cmce).", "Magnetism: no moments survive from a start with parallel spins.", "Band gap (RPBE): 2.57 eV, indirect, from a point near k = (0.51, 0, 0) to a point near k = (0.47, 0, 0). At their nearest, the two edges' k-points lie 0.06 Å⁻¹ apart. The least direct gap is 2.58 eV, at a point near k = (0.47, 0, 0). Here k is in the reciprocal axes of the conventional cell."], "on_the_method": {"caveats": ["Its layers, chains or molecules are all but unbound in this functional, so its volume probably depends on where the relaxation stopped."]}}, "run_times": {"this_calculation": ["RPBE single point (4 atoms, 64 k-points, spin-polarised): 3 s on 4 vCPUs (AMD EPYC).", "RPBE relaxation, 3 runs (4 atoms): from 6 s (48 k-points, 5 steps) to 29 s (64 k-points, 28 steps) on 4 vCPUs, summing to 48 s.", "RPBE single point with band energies, 3 runs (4 atoms, 48 k-points): from 3 s (bands at 32 k-points) to 5 s (bands at 51 k-points) on 4 vCPUs, summing to 12 s.", "Together these used 4.2 vCPU-minutes."]}}